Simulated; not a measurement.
{"formula": "Ti5Co4Ga", "space_group": "P4/mmm", "property": "orbital make-up of the electronic states", "method": {"name": "r²SCAN, with Löwdin's projections of the states", "program": "our DFT code", "known_error": "In our tests on 61 crystals, our DFT code and VASP agreed within 0.05 eV on a centre and 1 point on a share nine times in ten, but another choice of orbitals often changes a share by 10 to 60% of itself, and typically moves a centre by 0.1 eV, or by 0.3 for an early metal's d and 0.7 for a metal's p."}, "notes": ["Our DFT code projects the states on free atoms' orbitals, made orthogonal by Löwdin's method, and our own script averages over energy, so counts and shares are approximate.", "A shell's centre is the mean energy of the middle 80% of its filled states, over all its element's atoms, and its marks are the means around their 10% and 90% points. Its count includes its share of the bonds, so a formally empty shell has one too.", "Energies are from the Fermi level, and states are counted down to −12 eV, or −17 for Ti 3d, Ga 4s and Ga 4p. A shell may have gaps between its marks, so its centre is a mean and needn't be a level. Weight in a distant band can pull a mark far out, and the centre too.", "Densities of states are of both spins, and are converged to about 5%, except beside narrow peaks and in dips. Those at the Fermi level are averaged over about 0.1 eV, so beside a steep edge they take in its tail.", "The rest of the states lies in shells that aren't named, such as most elements' outer s, or in no orbital, as between the atoms. Most metals' empty p shells aren't projected on, so their neighbours' counts and shares take in part of that weight.", "The remaining notes are on the crystal's structure and ground state.", "r²SCAN puts the magnetic metals Cr, Fe and Co too low in energy beside many of their compounds, so one that has been made can seem unstable, most of all where that element is among its competing phases.", "r²SCAN can give a metal moments that are too large, or that the real one lacks, and can choose the wrong order."], "structure": {"cell": {"a": 3, "c": 15.337}, "sites": [["Ti", "1a", 0, 0, 0], ["Ti", "2g", 0, 0, 0.1943], ["Ti", "2g", 0, 0, 0.3883], ["Co", "2h", 0.5, 0.5, 0.0963], ["Co", "2h", 0.5, 0.5, 0.2903], ["Ga", "1d", 0.5, 0.5, 0.5]], "relaxed_in": "r²SCAN", "starting_structure": "a calculated one from the Alexandria database"}, "values": {"filled_shells": {"Ti 3d": {"electrons_per_atom": 3.0, "centre_eV": -2.18, "lower_mark_eV": -4.3, "upper_mark_eV": -0.4}, "Co 3d": {"electrons_per_atom": 7.8, "centre_eV": -2.66, "lower_mark_eV": -4.0, "upper_mark_eV": -1.4}, "Ga 4s": {"electrons_per_atom": 1.2, "centre_eV": -7.13, "lower_mark_eV": -9.5, "upper_mark_eV": -3.6}, "Ga 4p": {"electrons_per_atom": 2.5, "centre_eV": -3.24, "lower_mark_eV": -7.1, "upper_mark_eV": -1.1}}, "states_at_the_fermi_level_per_eV_per_atom": 0.47, "mean_states_per_eV_per_atom_in_ranges_from_the_fermi_level": {"−1.5 to 0 eV": 0.67, "−0.3 to 0 eV": 0.46, "0 to 0.3 eV": 0.66, "0 to 1.5 eV": 1.27}, "shares_at_the_fermi_level_percent": {"Ti 3d": 73, "Co 3d": 14, "Ga 4p": 1, "the rest": 12}, "states_at_the_fermi_level_per_eV_per_atom_of_its_element": {"Ti 3d": 0.69, "Co 3d": 0.16, "Ga 4s": 0.005, "Ga 4p": 0.052}}, "ground_state": {"method": "r²SCAN", "program": "our DFT code", "energy_above_hull_meV_per_atom": 23, "magnetic_order": "ferromagnetic"}, "notes_on_the_results": {"notes": ["Within 1.5 eV of the Fermi level the density of states, per eV and atom and averaged over about 0.1 eV, is highest (2.36) at +1.20 eV. Within 1.5 eV of the Fermi level it is lowest (0.42) at −0.10 eV."]}, "run_times": {"this_property": ["Our DFT code, r²SCAN single point with density of states (10 atoms, 432 k-points, 2,420-point k-mesh for the density of states, spin-polarised): 41 s on 16 vCPUs (AMD EPYC)."]}}